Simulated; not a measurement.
{"formula": "Ta2C", "space_group": "Pnnm", "property": "vacancy", "of": {"defect": "Ta vacancy", "charge": 0}, "method": {"name": "r²SCAN supercell, relaxed in a fixed cell", "program": "dft", "known_error": "In 25 pure metals the vacancy's energy was 0.3 eV from the measured one on average and up to 1.1 eV off; no alloy or metallic compound was checked, and of magnetic compounds only two oxides, whose O vacancies were 0.3 and 0.9 eV too high."}, "notes": ["It is in a supercell of 48 atoms that repeats every 9.6 Å.", "In the compound the chemical potential of Ta is at most its element's, and wherever it is lower, the vacancy costs less by as much.", "The values leave out spin–orbit coupling."], "values": {"formation_energy_with_its_atom_put_in_its_element_eV": 5.17, "the_same_with_no_atom_moved_eV": 5.53, "element_as": "bcc Ta (space group Im-3m)", "change_of_net_moment_muB": 0.0}, "structure": {"cell": {"a": 4.902, "b": 5.511, "c": 3.06}, "sites": [["Ta", "4g", 0.2419, 0.3449, 0], ["C", "2a", 0, 0, 0]], "relaxed_in": "r²SCAN", "starting_structure": "a calculated one from the Alexandria database"}, "ground_state": {"method": "r²SCAN", "program": "dft", "energy_above_hull_meV_per_atom": 44, "magnetic_order": "none"}, "notes_on_the_results": {"notes": ["Relaxing moves the nearest atoms: 3 C by under 0.01 Å on average.", "A learned potential (PET-OMat) gave DFT its first guess, and found no other low minimum by pushing the atoms around this vacancy.", "The remaining notes are on the crystal's structure and ground state.", "The crystal lies 44 meV per atom above another structure of this formula, a measured one (COD 8101059) in space group P-3m1."]}, "run_times": {"this_property": ["The learned potential PET-OMat, relaxations of a supercell with a vacancy (47 atoms, 1 defect position): 23 s on 16 vCPUs (AMD EPYC).", "r²SCAN relaxation in a fixed cell, 2 runs (3×3×3 k-mesh): 36 s (47 atoms, 6 steps) and 42 s (48 atoms, 5 steps) on 16 vCPUs (Intel Xeon).", "r²SCAN single point, 4 runs (47 atoms): from 32 s (3×3×3 k-mesh) to 87 s (6×6×6 k-mesh) on 16 vCPUs (Intel Xeon), summing to 3.5 min.", "r²SCAN single point, 2 runs (6 atoms): 9 s (216 k-points) and 30 s (1,728 k-points) on 4 vCPUs (Intel Xeon).", "Together these used 86 vCPU-minutes.", "Its runs, timed or not, include those on the perfect crystal, but not any shared ones behind its element's energy."]}}